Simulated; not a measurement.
{"formula": "ZnP4O11", "space_group": "P-1", "property": "relaxed structure and formation energy", "method": {"name": "r²SCAN", "program": "dft", "known_error": "On oxides and halides in our tests, it missed measured formation enthalpies by 0.07 eV per atom and volumes by 1% on average. Its competing phases and elements may have used any of our builds. Put on one zero, their energies agreed within 0.13 meV per atom in nine of ten, but about one magnetic run in fifty ended in another state."}, "notes": ["A learned potential took the relaxation's first steps, and DFT finished it. No distortion of lower symmetry was looked for, except any that an order of spins or orbitals brings, so the crystal may be unstable against one.", "The hull is built from a list of measured and predicted phases of these elements, in the same method. Most of those were relaxed by a learned potential and then loosely by DFT, which in a few left the potential's cell as it was.", "A label such as Zn1 counts that element's sites, in the structure's order.", "The formation energy is relative to hcp Zn, black P (measured enthalpies usually start from red P or else from white P, which lies higher) and O₂ molecules.", "The gap in r²SCAN is typically 20 to 30% too narrow, by our tests."], "structure": {"cell": {"a": 9.141, "b": 9.206, "c": 10.617, "alpha": 109.11, "beta": 108.18, "gamma": 90.89}, "sites": [["Zn", "2i", 0.2275, 0.2717, 0.0026], ["Zn", "2i", 0.2551, 0.7827, 0.5209], ["P", "2i", 0.091, 0.4504, 0.2538], ["P", "2i", 0.0957, 0.2282, 0.4102], ["P", "2i", 0.0945, 0.9025, 0.2581], ["P", "2i", 0.2387, 0.5752, 0.8864], ["P", "2i", 0.2626, 0.915, 0.0561], ["P", "2i", 0.4136, 0.1104, 0.7871], ["P", "2i", 0.4332, 0.2482, 0.5728], ["P", "2i", 0.4436, 0.5887, 0.7251], ["O", "2i", 0.032, 0.7577, 0.5341], ["O", "2i", 0.0579, 0.1942, 0.8096], ["O", "2i", 0.0779, 0.0841, 0.2746], ["O", "2i", 0.0801, 0.3387, 0.1131], ["O", "2i", 0.0873, 0.5252, 0.7523], ["O", "2i", 0.1397, 0.3671, 0.371], ["O", "2i", 0.1842, 0.8582, 0.1446], ["O", "2i", 0.1901, 0.6011, 0.322], ["O", "2i", 0.1937, 0.033, 1.0011], ["O", "2i", 0.2028, 0.9101, 0.3968], ["O", "2i", 0.2424, 0.5133, 0.9975], ["O", "2i", 0.25, 0.2272, 0.531], ["O", "2i", 0.2614, 0.7594, 0.9334], ["O", "2i", 0.2904, 0.9825, 0.6898], ["O", "2i", 0.3176, 0.643, 0.6324], ["O", "2i", 0.3703, 0.5262, 0.8222], ["O", "2i", 0.3899, 0.2361, 0.9053], ["O", "2i", 0.4059, 0.3147, 0.1881], ["O", "2i", 0.437, 0.9678, 0.1491], ["O", "2i", 0.4816, 0.4268, 0.6314], ["O", "2i", 0.4866, 0.1936, 0.7021], ["O", "2i", 0.4963, 0.1735, 0.4602]], "relaxed_in": "r²SCAN", "before_relaxation": {"source": "a calculated one from the Materials Project", "space_group": "P-1", "cell": {"a": 9.097, "b": 9.15, "c": 10.581, "alpha": 109.05, "beta": 108.21, "gamma": 90.94}, "sites": [["Zn", "2i", 0.2281, 0.2709, 0.0024], ["Zn", "2i", 0.2545, 0.7809, 0.5202], ["P", "2i", 0.0915, 0.4503, 0.2532], ["P", "2i", 0.0952, 0.229, 0.4112], ["P", "2i", 0.0945, 0.9024, 0.2588], ["P", "2i", 0.2387, 0.5742, 0.8878], ["P", "2i", 0.2625, 0.9157, 0.0561], ["P", "2i", 0.4129, 0.1088, 0.7867], ["P", "2i", 0.4341, 0.248, 0.5729], ["P", "2i", 0.4432, 0.5888, 0.7261], ["O", "2i", 0.0311, 0.7558, 0.5314], ["O", "2i", 0.0573, 0.196, 0.8096], ["O", "2i", 0.0758, 0.0841, 0.276], ["O", "2i", 0.0806, 0.3376, 0.1131], ["O", "2i", 0.0869, 0.524, 0.7542], ["O", "2i", 0.1378, 0.3672, 0.3704], ["O", "2i", 0.1849, 0.8611, 0.1462], ["O", "2i", 0.1917, 0.6008, 0.3213], ["O", "2i", 0.1933, 0.0329, 0.9999], ["O", "2i", 0.2033, 0.9105, 0.3975], ["O", "2i", 0.2429, 0.5122, 0.999], ["O", "2i", 0.2507, 0.228, 0.5303], ["O", "2i", 0.2606, 0.7586, 0.9351], ["O", "2i", 0.2894, 0.9804, 0.6906], ["O", "2i", 0.3161, 0.6407, 0.632], ["O", "2i", 0.3702, 0.5265, 0.8235], ["O", "2i", 0.3898, 0.2364, 0.9039], ["O", "2i", 0.4072, 0.3124, 0.1871], ["O", "2i", 0.4373, 0.9682, 0.1483], ["O", "2i", 0.4831, 0.4268, 0.6349], ["O", "2i", 0.4857, 0.1896, 0.7], ["O", "2i", 0.4975, 0.1754, 0.4603]]}}, "values": {"formation_energy_eV_per_atom": -2.178, "energy_above_hull_meV_per_atom": 0, "cohesive_energy_eV_per_atom": 5.07, "band_gap_eV": 5.53, "gap_is_direct": true, "least_direct_gap_eV": 5.53, "density_g_per_cm3": 3.05, "volume_Å3_per_atom": 12.42, "magnetic_order": "none", "dimensions_of_bonding": 3, "is_polar": false, "nearest_neighbours_Å": {"P–O": 1.45, "Zn–O": 1.99}, "neighbours": {"Zn1 and Zn2": "6 O at 1.99 to 2.25 Å [ZnO₆ octahedron, uneven bonds, angles 81 to 97°]", "P1, P2, P3, P4, P5, P6, P7 and P8": "4 O at 1.45 to 1.64 Å", "O1, O2, O4, O8, O9, O10, O14, O15, O17 and O18": "1 P at 1.45 to 1.48 Å and 1 Zn at 1.99 to 2.21 Å (P–O–Zn 136 to 162°)", "O3, O5, O6, O7, O12, O13, O16, O19, O20 and O21": "2 P at 1.55 to 1.64 Å (128 to 147° apart)", "O11 and O22": "1 P at 1.46 Å and 1 Zn at 2.24 to 2.25 Å (P–O–Zn 124 to 133°)"}, "lowest_mixture_of_other_formulas": [{"formula": "ZnP2O6", "space_group": "C2/c", "share_of_atoms": 0.562, "formation_energy_eV_per_atom": -2.219, "structure_is_from": "the Materials Project"}, {"formula": "P2O5", "space_group": "Pnma", "share_of_atoms": 0.438, "formation_energy_eV_per_atom": -2.118, "structure_is_from": "the Materials Project"}], "energy_above_that_mixture_meV_per_atom": -3}, "measured": ["Measured on ZnP4O11 (P21/c): volume 12.82 Å³/atom (diffraction)."], "notes_on_the_results": {"notes": ["Through its 6 O, each Zn shares corners with 6 P. Through its 4 O, each P shares corners with 1 to 2 Zn and 2 to 3 P (P–O–P 128 to 147°).", "Another structure of this formula, a measured one (COD 8104382) in space group P2_1/c, lies 3 meV per atom below the crystal, which counts as a tie, and its volume is about 4% larger.", "The relaxed crystal is itself among the listed phases, one from the Materials Project, and the Materials Project or the COD lists a sample in its space group.", "No moments survive from a start with parallel spins.", "The band gap is direct, at Γ. The valence bands are as high at the zone-boundary point k = (0.5, 0.5, −0.5), to within 0.01 eV. Here k is in the reciprocal axes of the conventional cell."]}, "run_times": {"relaxation_and_ground_state": ["The learned potential PET-MAD, first guess at the structure, which DFT may not use (64 atoms): 45 s on 4 vCPUs (AMD EPYC).", "r²SCAN single point, 2 runs (64 atoms): 21 s (18 k-points, spin-polarised) and 34 s (48 k-points) on 16 vCPUs (AMD EPYC).", "r²SCAN relaxation (64 atoms, 18 k-points, 6 steps): 27 s on 16 vCPUs (AMD EPYC).", "r²SCAN single point with band energies, 2 runs (64 atoms, 18 k-points): 32 s (bands at 31 k-points) and 50 s (bands at 76 k-points) on 16 vCPUs (AMD EPYC).", "Together these used 47 vCPU-minutes."]}}